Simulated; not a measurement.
{"formula": "ScPd12Sn3", "space_group": "P4/mmm", "property": "optical response and colour of a metal", "method": {"name": "r²SCAN", "program": "dft", "known_error": "In our tests on 21 metals, its reflectance near 633 nm missed the measured one by 4 percentage points in the median, but by 19 to 28 in copper, TiN and AuAl₂, and in an earlier test by 38 in VN."}, "notes": ["The spectrum is that of independent particles, without local fields or spin–orbit coupling. The free electrons' damping isn't calculated, but taken as 0.1 eV. The transitions between bands are smeared by 0.1 eV, and their lifetimes, which would smooth peaks and dips, are left out.", "A reflectance is a flat surface's at normal incidence, and the colour is that of its mirror reflection in daylight. They and ε are means over polarisations. The film is free-standing and has that mean ε, and the sunlight is AM1.5G. The sphere is far smaller than the wavelength, and a value for a range is a mean over photon energy.", "The lowest plasmon is taken as the first energy at which ε₁ rises through zero with an ε₂ under 2, or under 5 if that zero is sharp."], "structure": {"cell": {"a": 4.001, "c": 15.936}, "sites": [["Sc", "1a", 0, 0, 0], ["Pd", "1c", 0.5, 0.5, 0], ["Pd", "1d", 0.5, 0.5, 0.5], ["Pd", "2h", 0.5, 0.5, 0.2497], ["Pd", "4i", 0, 0.5, 0.1243], ["Pd", "4i", 0, 0.5, 0.3745], ["Sn", "1b", 0, 0, 0.5], ["Sn", "2g", 0, 0, 0.2491]], "relaxed_in": "r²SCAN", "starting_structure": "a calculated one from the Alexandria database"}, "values": {"unscreened_plasma_energy_of_free_electrons_eV": 2.45, "least_unscreened_plasma_energy_over_polarisations_eV": 1.98, "polarisation_of_plasmon_and_onset": "across c", "lowest_plasmon_eV": null, "interband_onset_eV": null, "reflectance_percent": {"450 nm": 61, "550 nm": 65, "633 nm": 64, "650 nm": 64}, "permittivity_at_633_nm": {"ε1": -4.8, "ε2": 32}, "interband_ε2": {"0.5 eV": 48, "0.75 eV": 48, "1 eV": 45, "1.25 eV": 43, "1.5 eV": 40, "2 eV": 31, "3 eV": 13, "5 eV": 6.7}, "plasmonic_quality_−ε1/ε2_at_633_nm": 0.15, "colour_CIELAB": {"L*": 84, "a*": -2, "b*": 3, "C*": 3}, "sunlight_absorbed_by_an_opaque_piece_percent": 38, "daylight_through_a_10_nm_film_percent": 15, "width_of_hyperbolic_range_eV": 0.0, "absorption_of_a_small_sphere_in_water_um2_per_um3": {"400 to 700 nm": 13, "700 to 1350 nm": 3.1}, "mean_interband_ε2_from_800_to_2500_nm": 45}, "ground_state": {"method": "r²SCAN", "program": "dft", "energy_above_hull_meV_per_atom": 0, "magnetic_order": "none"}, "notes_on_the_results": {"notes": ["The free electrons' plasma energy is 2.45 eV (2.7 across c and 2.0 along c). The plasmon is given for light polarised across c, where the crystal conducts best. That polarisation's ε₁ first rises through zero at 0.31 eV, but with an ε₂ of 72 that is too damped to count as a plasmon. That polarisation has no plasmon up to 24 eV.", "For light polarised across c, the ε₂ of the transitions between bands is already over 1 at 0.3 eV, the lowest energy that is looked at, so no onset is given.", "The absorption of a small sphere of it in water has no strong, clear peak between 0.5 and 5 eV, but rises to 74 μm² per μm³ by 5 eV. The sphere's plasmon needs ε₁ near −3.5 and a small ε₂.", "From 1.68 eV to 1.81 eV, ε₁ is negative for one polarisation and positive for another. But to count as hyperbolic it has to be larger in size than ε₂ in both, and no such range is 0.05 eV wide. Within that stretch it comes nearest at 1.74 eV, where ε is −3.5 + 40i across c and 3.1 + 37i along c."]}, "run_times": {"this_property": ["r²SCAN single point with independent-particle optics (16 atoms, 256 k-points, 128-point k-mesh for the optics, 279 bands, k·p interpolation between the k-points): 5.2 min on 4 vCPUs (Intel Xeon)."]}}